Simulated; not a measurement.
{"formula": "Mg2GeS4", "space_group": "Pnma", "property": "point defect", "of": {"defect": "Mg on Ge's site"}, "method": {"name": "r²SCAN supercell at one k-point, searched from several starting structures in PBEsol, corrected for its size, and set against HSE06's band edges", "program": "VASP 6.6.1, with our DFT code for the band edges and the permittivity, and pydefect 0.10.1 for the correction", "known_error": "This sort of defect wasn't checked systematically, but donors' levels deeper than 0.1 eV were 0.4 eV from measured ones on average, and anion vacancies' 0.6 eV, and localised holes were up to 0.8 eV too deep; formation energies were 0.5 eV off for Schottky and Frenkel pairs, nearly all in halides, and a like calculation of neutral oxygen vacancies was 0.8 eV off."}, "notes": ["Charges from +4 to −2 were calculated, in a supercell of 56 atoms whose images lie 9.6 Å apart. There, at one mean-value k-point, away from Γ, VASP relaxed 30 defect structures with PBEsol, and then, with r²SCAN, the best at each charge that the defect held. A relaxation stops, often at its first step in the second functional, once it is predicted to gain under 4 meV more in the first or 8 meV in the second, and that gain is counted. One that runs out of steps may have up to 50 meV left. The size correction (after Kumagai and Oba) uses a static permittivity of 8.8 to 10.0 by axis.", "The remaining notes are on the crystal's structure and ground state.", "The gap in r²SCAN is typically 20 to 30% too narrow, by our tests."], "values": {"host_band_gap_eV": 3.5, "stable_charges": null, "transition_levels": [{"charges": "+2/-1", "above_valence_band_eV": null, "below_conduction_band_eV": null}, {"charges": "-1/-2", "above_valence_band_eV": null, "below_conduction_band_eV": null}], "formation_energy_with_fermi_level_at_valence_band_top_eV": {"+4": null, "+2": 0.56, "+1": null, "0": null, "-1": 3.81, "-2": 5.21}, "formation_energy_with_fermi_level_in_mid_gap_eV": 1.71, "growth_for_these_energies": {"favours_the_defect": "most", "chemical_potentials_from_elements_at_0_K_eV": {"Mg": -3.35, "Ge": -1.47}, "in_equilibrium_with": ["elemental S", "solid MgS from the Materials Project"]}, "opposite_growth": {"chemical_potentials_from_elements_at_0_K_eV": {"Mg": -2.88, "Ge": 0.0}, "in_equilibrium_with": ["elemental Ge", "solid GeS₂ from the Materials Project"], "adds_to_formation_energy_eV": 1.0}, "unpaired_electrons": {"+2": 0, "-1": 1, "-2": 0}}, "structure": {"cell": {"a": 12.83, "b": 7.463, "c": 6.024}, "sites": [["Mg", "4a", 0, 0, 0], ["Mg", "4c", 0.2307, 0.25, 0.4957], ["Ge", "4c", 0.4107, 0.25, 0.913], ["S", "4c", 0.0685, 0.25, 0.744], ["S", "4c", 0.4075, 0.25, 0.2763], ["S", "8d", 0.167, 0.5179, 0.2492]], "relaxed_in": "r²SCAN", "starting_structure": "a calculated one from the Materials Project"}, "ground_state": {"method": "r²SCAN", "program": "our DFT code", "energy_above_hull_meV_per_atom": 0, "magnetic_order": "none"}, "notes_on_the_results": {"notes": ["Aligned by the mean electrostatic potential, HSE06's valence-band top lies 0.46 eV below r²SCAN's, and its conduction-band bottom 0.24 eV above r²SCAN's, whose gap is 2.80 eV with the supercell's settings. Unless it is said below, a deep level stays put while those edges move, so its depth changes by that edge's shift.", "At the level (−1/−2) the hole is localised on a single S (one with 4 Mg neighbours). Its energy is taken from the orbital that it empties, in the distorted cell with that orbital filled, since r²SCAN would spread it out, and moves with the valence-band top from r²SCAN to HSE06.", "At a charge of −2, it has 4 S at 2.32 to 2.41 Å, where Ge had 4 S at 2.19 to 2.23 Å. At a charge of +2, it has 5 S at 2.35 to 2.66 Å, where Ge had 4 S at 2.19 to 2.23 Å (of which 1 S is now 3.85 Å away), and lies 1.6 Å off the site, and one S atom has moved 2.3 Å off its site, and two S have formed a bond of 2.07 Å. At a charge of −1 the defect has the localised hole. 65% of its orbital is on one S, with 16% on another S nearby. The first S's 4 bonds to Mg, of 2.41 to 2.55 Å, lengthen by between 0.06 and 0.33 Å. The S moves 0.19 Å relative to those neighbours.", "At a charge of 0 it or the atoms near it can rearrange, but the best such structure that was found didn't come out stable: it has 4 S at 2.36 to 2.59 Å, where Ge had 4 S at 2.19 to 2.23 Å (of which 1 S is now 3.22 Å away), and lies 1.4 Å off the site, and one S atom has moved 1.0 Å off its site, and two S have formed a bond of 2.13 Å.", "Where this defect's charge is +4, an atom has left its site, or a carrier lies some way off, so the defect has no clear centre. The size correction's point charge is then put at whichever of several places, among the defect's parts, makes the correction largest. One point charge describes so extended a defect only roughly, so that energy and its levels are less sure.", "With the Fermi level near enough to the conduction-band bottom its energy is below zero, so it would form until it had pushed the Fermi level back.", "The size correction reaches 2.4 eV, so the energy at a charge of +4 is less sure. This Mg has no valence electron left to give once the defect's charge is −2, so at +2 the further holes are on the host's atoms. Only the nearest neighbours are listed, so longer bonds may be left out. HSE06 often makes so wide a gap too narrow, by a few tenths of an eV or, in the widest, by over 2 eV, so levels may lie further from one edge or both than is given, and one just inside the true gap may be missed. The edges' error also passes into the formation energies of charged states, and of those with a shallow or localised carrier.", "At one or more charges, the potentials at the distant atoms, on which the correction for the supercell's size is aligned, disagree among themselves. So that correction is unusually uncertain there, and the values that it's likeliest to spoil aren't given.", "With two or more holes, this defect may have a lower structure than the search found, since the atoms around it can then bond or move in more ways than were tried. So the values that this is likeliest to change aren't given, and the others are for the structures that were found."]}, "run_times": {"this_property": ["Our DFT code, r²SCAN single point (28 atoms, 18 k-points): 12 s on 4 vCPUs (AMD EPYC).", "Our DFT code, HSE06 single point with band energies (28 atoms, 18 k-points, bands at 1 k-point): 98 s on 32 vCPUs (AMD EPYC).", "Our DFT code, r²SCAN single point with band energies (28 atoms, 32 k-points, bands at 4 k-points): 22 s on 4 vCPUs (AMD EPYC).", "Our DFT code, r²SCAN DFPT Γ-point phonons, permittivity and Born charges with their ground state (28 atoms, 36 k-points, further k-points of its own for the field's response): 2.9 min on 16 vCPUs (AMD EPYC).", "pydefect, finite-size charge corrections, 38 runs: 2 to 6 s each on 4 vCPUs, summing to 1.8 min.", "Its runs, timed or not, include those on the perfect crystal, and any on an element, but not those behind its hull of competing phases."]}}